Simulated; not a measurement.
{"formula": "La14YMg", "space_group": "Amm2", "property": "Bader charges", "method": {"name": "r²SCAN, with Bader's analysis of the density", "program": "our DFT code", "known_error": "In our tests on over 100 crystals, our DFT code's and VASP's mean charges of an element differed by 0.01 e in the median, and by about 0.3 e at most, in perchlorates, where our DFT code's match a calculation with all the electrons."}, "notes": ["Sites are numbered by element in the order of the structure's list, and are given only where an element's atoms differ by 0.05 e or more.", "A Bader charge is not an oxidation state: in a salt it's usually smaller, and in an alloy it also counts how the atoms share the space.", "Our own script averages the atoms' charges, and gives any maximum of the density on a bond between two like atoms of a non-metal or metalloid to those atoms."], "caution": "Some of these results are doubtful; see the notes after them.", "structure": {"cell": {"a": 11.638, "b": 8.779, "c": 11.343}, "sites": [["La", "2a", 0, 0, 0], ["La", "2a", 0, 0, 0.4065], ["La", "4c", 0.2363, 0, 0.6228], ["La", "4c", 0.2685, 0, 0.2032], ["La", "4d", 0, 0.2211, 0.7017], ["La", "4e", 0.5, 0.2112, 0.6948], ["La", "8f", 0.2552, 0.2127, 0.9154], ["Y", "2b", 0.5, 0, 0.4272], ["Mg", "2b", 0.5, 0, 0.9721]], "relaxed_in": "r²SCAN", "starting_structure": "a calculated one from the Alexandria database"}, "values": {"mean_charges_e": null}, "ground_state": {"method": "r²SCAN", "program": "our DFT code", "energy_above_hull_meV_per_atom": 29, "magnetic_order": "ferromagnetic"}, "notes_on_the_results": {"notes": ["A run for this analysis departs from the ground state's: a moment differs by 0.43 μB. So one of the two isn't converged, or they are in different states. For that reason its figures, which follow, don't count as the crystal's values.", "Bader charges, in e, as each element's mean: La +0.02, Y +0.42 and Mg −0.66.", "Where an element's atoms differ, their charges by site are: La1 −0.04, La2 +0.13, La3 −0.29, La4 +0.18, La5 −0.07, La6 +0.18 and La7 +0.04.", "The atoms' regions have mean volumes, in Å³, of: La 37.0, Y 29.8 and Mg 32.3.", "The remaining notes are on the crystal's structure and ground state.", "DFT often gives a metal weak moments that the real one lacks, so this one's may not be real."]}, "run_times": {"this_property": ["Our DFT code, r²SCAN single point with Bader charges, 2 runs (16 atoms, 144 k-points, spin-polarised): 3.9 to 5.0 min each on 16 vCPUs (Intel Xeon)."]}}